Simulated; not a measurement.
{"series": "Permittivity and gap: anatase TiO₂ with 1 Mg for Ti in 8 formula units, made neutral, in the lowest arrangement found, stress-free", "what_changes": "what makes it neutral", "about": "These values are gathered from the members' own records, and the series may have further members that aren't given here. A pair of members is compared in the methods that have both. The methods disagree on it if two put it in opposite orders, each by more than any stated margin, and it's otherwise too close to tell if one is within that margin. Signs are counted likewise. A percentage is null where the mean size is within the margin. Agreement between methods doesn't show that they're right.", "quantities": [{"quantity": "1000 over the mean static permittivity", "methods_and_checks": ["DFT in VASP at 0 K, in small ordered cells, from structures that the learned potential PET-MAD proposed. Each functional has its own relaxations. A ferroelectric cell's permittivity is that of one frozen domain. So a dopant or strain that makes it more polar can lower it here, and yet raise it at room temperature, by bringing the Curie point nearer. No such permittivity has a check against measurements. Of the checks against measurements that bear on such cells, r²SCAN+rVV10 passed 1 and missed 3, as the members' records say. It missed the check of changes with doping and alloying. A doped cell is one arrangement in one shape of cell, either of which can decide the sign of a change."], "members": [{"member": "1 O vacancy", "note": "Its own record lists a doubt.", "r²SCAN+rVV10": 24.4, "PBEsol": 26.7, "LDA": 22.9}, {"member": "1 W for Ti", "note": "As the cell repeats, its added Mg and W atoms form endless sheets of sites under 4 Å apart.", "r²SCAN+rVV10": 25.6, "PBEsol": 23.2, "LDA": 27.6}, {"member": "1 interstitial Mg", "note": "As the cell repeats, its added Mg atoms form endless rows of sites under 4 Å apart. By formal charges, its ions' shifts give a polarisation in µC/cm² of 8.4 in r²SCAN+rVV10, 8.6 in PBEsol and 8.9 in the LDA. Its own record lists a doubt.", "r²SCAN+rVV10": 25.3, "PBEsol": 24.1, "LDA": 24.3}, {"member": "2 F for O", "note": "By formal charges, its ions' shifts give a polarisation in µC/cm² of 8.9 in r²SCAN+rVV10, 9 in PBEsol and 8.3 in the LDA.", "r²SCAN+rVV10": 25.8, "PBEsol": 23.0, "LDA": 28.0}, {"member": "2 Sb for Ti", "note": "By formal charges, its ions' shifts give a polarisation in µC/cm² of 1.3 in r²SCAN+rVV10, 1.3 in PBEsol and 1.3 in the LDA.", "r²SCAN+rVV10": 39.6, "PBEsol": 36.5, "LDA": 42.6}, {"member": "2 Ta for Ti", "note": "As the cell repeats, its added Ta and Mg atoms form endless sheets of sites under 4 Å apart. By formal charges, its ions' shifts give a polarisation in µC/cm² of 2.4 in r²SCAN+rVV10, 2.5 in PBEsol and 2.5 in the LDA. Its own record lists a doubt.", "r²SCAN+rVV10": 18.8, "PBEsol": 13.2, "LDA": 22.1}, {"member": "2 interstitial H", "note": "By formal charges, its ions' shifts give a polarisation in µC/cm² of 3.5 in r²SCAN+rVV10, 3.3 in PBEsol and 3.5 in the LDA.", "r²SCAN+rVV10": 20.1, "PBEsol": 19.2, "LDA": 26.5}], "agreement": {"margin": 0.5, "all methods": {"on_each_member's_sign": {"agree": 7, "disagree": 0}, "on_each_pair's_order": {"agree": 13, "disagree": 7, "too_close_to_tell": 1}}, "PBEsol against r²SCAN+rVV10": {"on_each_member's_sign": {"agree": 7, "disagree": 0}, "on_each_pair's_order": {"agree": 15, "disagree": 3, "too_close_to_tell": 3}, "mean_difference": -1.96, "mean_absolute_difference_as_percent_of_the_mean_size": 10.2, "mean_absolute_difference_in_changes_between_members_as_percent_of_their_mean_size": 39.6}, "LDA against r²SCAN+rVV10": {"on_each_member's_sign": {"agree": 7, "disagree": 0}, "on_each_pair's_order": {"agree": 16, "disagree": 2, "too_close_to_tell": 3}, "mean_difference": 2.06, "mean_absolute_difference_as_percent_of_the_mean_size": 10.8, "mean_absolute_difference_in_changes_between_members_as_percent_of_their_mean_size": 44.4}}}, {"quantity": "the permittivity between fields of ±1 MV/cm along the most polarisable axis", "methods_and_checks": ["DFT in VASP at 0 K, in small ordered cells, from structures that the learned potential PET-MAD proposed. Each functional has its own relaxations. Of the checks against measurements that bear on such cells, r²SCAN+rVV10 passed none and missed 1, as the members' records say. A doped cell is one arrangement in one shape of cell, either of which can decide the sign of a change."], "members": [{"member": "1 O vacancy", "note": "The field switches it in r²SCAN+rVV10 and PBEsol. Its own record lists a doubt.", "r²SCAN+rVV10": 81.6, "PBEsol": 102.0, "LDA": 61.7}, {"member": "1 W for Ti", "note": "As the cell repeats, its added Mg and W atoms form endless sheets of sites under 4 Å apart.", "r²SCAN+rVV10": 47.1, "PBEsol": 52.3, "LDA": 43.1}, {"member": "1 interstitial Mg", "note": "As the cell repeats, its added Mg atoms form endless rows of sites under 4 Å apart. Its own record lists a doubt.", "r²SCAN+rVV10": 44.8, "PBEsol": 47.0, "LDA": 46.9}, {"member": "2 F for O", "r²SCAN+rVV10": 53.4, "PBEsol": 60.2, "LDA": 48.1}, {"member": "2 Sb for Ti", "r²SCAN+rVV10": 29.4, "PBEsol": 32.1, "LDA": 26.9}, {"member": "2 Ta for Ti", "note": "As the cell repeats, its added Ta and Mg atoms form endless sheets of sites under 4 Å apart. Its own record lists a doubt.", "r²SCAN+rVV10": 65.1, "PBEsol": 74.3, "LDA": 55.4}, {"member": "2 interstitial H", "r²SCAN+rVV10": 61.8, "PBEsol": 63.1, "LDA": 45.8}], "agreement": {"margin": 1.9, "all methods": {"on_each_member's_sign": {"agree": 7, "disagree": 0}, "on_each_pair's_order": {"agree": 17, "disagree": 2, "too_close_to_tell": 2}}, "PBEsol against r²SCAN+rVV10": {"on_each_member's_sign": {"agree": 7, "disagree": 0}, "on_each_pair's_order": {"agree": 21, "disagree": 0}, "mean_difference": 6.83, "mean_absolute_difference_as_percent_of_the_mean_size": 12.5, "mean_absolute_difference_in_changes_between_members_as_percent_of_their_mean_size": 35.6}, "LDA against r²SCAN+rVV10": {"on_each_member's_sign": {"agree": 7, "disagree": 0}, "on_each_pair's_order": {"agree": 17, "disagree": 2, "too_close_to_tell": 2}, "mean_difference": -7.9, "mean_absolute_difference_as_percent_of_the_mean_size": 15.5, "mean_absolute_difference_in_changes_between_members_as_percent_of_their_mean_size": 46.6}}}, {"quantity": "the gap, in eV", "methods_and_checks": ["DFT in VASP at 0 K, in small ordered cells, from structures that the learned potential PET-MAD proposed. Each functional has its own relaxations, but for the hybrids and any G₀W₀, which are on the r²SCAN+rVV10 structures. Of the checks against measurements that bear on such cells, HSE06 passed 1 and missed none, as the members' records say. A doped cell is one arrangement in one shape of cell, either of which can decide the sign of a change."], "members": [{"member": "1 O vacancy", "note": "Its own record lists a doubt.", "r²SCAN+rVV10": 2.84, "PBEsol": 2.44, "LDA": 2.43, "HSE06": 3.99, "dielectric-dependent hybrid": 4.09}, {"member": "1 W for Ti", "note": "As the cell repeats, its added Mg and W atoms form endless sheets of sites under 4 Å apart.", "r²SCAN+rVV10": 2.57, "PBEsol": 2.16, "LDA": 2.15, "HSE06": 3.71, "dielectric-dependent hybrid": 3.66}, {"member": "1 interstitial Mg", "note": "As the cell repeats, its added Mg atoms form endless rows of sites under 4 Å apart. Its own record lists a doubt.", "r²SCAN+rVV10": 2.44, "PBEsol": 2.1, "LDA": 1.94, "HSE06": 3.59, "dielectric-dependent hybrid": 3.61}, {"member": "2 F for O", "r²SCAN+rVV10": 2.43, "PBEsol": 2.03, "LDA": 1.99, "HSE06": 3.58, "dielectric-dependent hybrid": 3.66}, {"member": "2 Sb for Ti", "r²SCAN+rVV10": 2.77, "PBEsol": 2.38, "LDA": 2.38, "HSE06": 3.97, "dielectric-dependent hybrid": 4.14}, {"member": "2 Ta for Ti", "note": "As the cell repeats, its added Ta and Mg atoms form endless sheets of sites under 4 Å apart. Its own record lists a doubt.", "r²SCAN+rVV10": 2.56, "PBEsol": 2.16, "LDA": 2.13, "HSE06": 3.69, "dielectric-dependent hybrid": 3.72}, {"member": "2 interstitial H", "r²SCAN+rVV10": 2.44, "PBEsol": 2.07, "LDA": 2.07, "HSE06": 3.59, "dielectric-dependent hybrid": 3.56}], "agreement": {"margin": 0.02, "all methods": {"on_each_member's_sign": {"agree": 7, "disagree": 0}, "on_each_pair's_order": {"agree": 15, "disagree": 4, "too_close_to_tell": 2}}, "PBEsol against r²SCAN+rVV10": {"on_each_member's_sign": {"agree": 7, "disagree": 0}, "on_each_pair's_order": {"agree": 17, "disagree": 0, "too_close_to_tell": 4}, "mean_difference": -0.387, "mean_absolute_difference_as_percent_of_the_mean_size": 15.0, "mean_absolute_difference_in_changes_between_members_as_percent_of_their_mean_size": 13.9}, "LDA against r²SCAN+rVV10": {"on_each_member's_sign": {"agree": 7, "disagree": 0}, "on_each_pair's_order": {"agree": 17, "disagree": 0, "too_close_to_tell": 4}, "mean_difference": -0.423, "mean_absolute_difference_as_percent_of_the_mean_size": 16.4, "mean_absolute_difference_in_changes_between_members_as_percent_of_their_mean_size": 25.2}, "HSE06 against r²SCAN+rVV10": {"on_each_member's_sign": {"agree": 7, "disagree": 0}, "on_each_pair's_order": {"agree": 16, "disagree": 0, "too_close_to_tell": 5}, "mean_difference": 1.15, "mean_absolute_difference_as_percent_of_the_mean_size": 44.7, "mean_absolute_difference_in_changes_between_members_as_percent_of_their_mean_size": 11.4}, "dielectric-dependent hybrid against r²SCAN+rVV10": {"on_each_member's_sign": {"agree": 7, "disagree": 0}, "on_each_pair's_order": {"agree": 15, "disagree": 1, "too_close_to_tell": 5}, "mean_difference": 1.2, "mean_absolute_difference_as_percent_of_the_mean_size": 46.5, "mean_absolute_difference_in_changes_between_members_as_percent_of_their_mean_size": 57.9}}}]}